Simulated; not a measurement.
{"series": "Selective deposition: a molecule's loss from a layer of EtI [iodoethane] on bare Cu(111), by each co-reactant", "what_changes": "the co-reactant", "about": "These values are gathered from the members' own records, and the series may have further members that aren't given here. A pair of members is compared in the methods that have both. The methods disagree on it if two put it in opposite orders, each by more than any stated margin, and it's otherwise too close to tell if one is within that margin. Signs are counted likewise. A percentage is null where the mean size is within the margin. Agreement between methods doesn't show that they're right.", "quantities": [{"quantity": "the energy of the fastest reaction's top, from the reactants, in eV", "methods_and_checks": ["Each member is the first loss from one small, full layer, of a molecule from its better-held half (or of the nearest pairs, for a disulfide). A molecule's going back as it came is left out of the losses by heat. Which sorts were searched depends on what lies near those molecules, such as a proton of the face's, so a difference between members may be their packings' doing. A lower path, or another reaction altogether, may exist. Plane-wave PAW DFT on slabs in the DFT code. Learned potentials proposed the structures, r²SCAN+rVV10 converged them, and any other method is a single point on those. Energies have no zero-point terms. The fastest of the searched reactions is taken for each member, by transition-state theory at 250 °C and 10 Pa, so its sort can change along the series. No rate can exceed the gas's collisions with a site. A star marks what is bound to the surface, and an amorphous face is one small patch, whose sites may not be typical. A product can fall back until its by-product leaves, or until a further step uses it up, which is assumed to take a second. An H atom that splits off an arriving molecule on a metal is assumed not to return. This method's transition states missed our check against measurements: r²SCAN+rVV10 put 18 of 19, mostly of small molecules on silicon and metals, lower against the gas than experiments do, and was off by 0.38 eV on average (76% of their mean size, or 3.7 decades in a rate at 250 °C), and rev-vdW-DF2 by 0.30 eV (59%). A second check judged r²SCAN+rVV10's mean errors by pass marks that we fixed beforehand. Its measurements are mostly of small molecules, and its desorptions mostly of weakly bound ones, near 200 K. The 55 free-energy barriers to desorption from metals were 22% off, mostly too high, which passes, but is no better than guessing one value for all (rev-vdW-DF2 was 30% off, mostly too low, and misses). Without Au and Ag r²SCAN+rVV10's error is 32%, which would miss. The 31 on bare oxides and graphite were 18% off, which passes (rev-vdW-DF2 was 29% off, and misses). The 20 prefactors of desorption were 1.5 decades off, mostly too high, which only just passes, but is no better than guessing one value for all. The 16 free-energy barriers to a first reaction on metals were 26% off, mostly too low, which misses (rev-vdW-DF2 was 26% off, mostly too low, and misses). The 14 free-energy barriers to a layer's decomposition on metals were 51% off, mostly too high, which misses, and is no better than guessing one value for all (rev-vdW-DF2 was 50% off, and misses). The worst was four times too high, in a perfect layer that left its fragments no free site, and 3 more layers gave no value. The 10 chances that a precursor reacts at a collision were 4.2 decades off, too high in 8, which misses, and is no better than guessing one value for all (rev-vdW-DF2 was 4.0 decades off, too high in 8, and misses). About half of those references are our estimates from the dose that saturates a face, whereas the calculation is for its best site. The 12 chances that H₂ or CH₄ reacts at a collision with a metal were 1.6 decades off, too high in 12, which passes (rev-vdW-DF2 was 1.0 decades off, too high in 10, and passes). The 43 full layers' densities were 27% off, which misses. On metals the outcome was right for 42 of 43 molecules that react on heating, and 18 of 27 that leave whole, which misses. Another 5 of its slowest cases hadn't ended. No rate was checked for a precursor of Mo, Ru or Hf, on a native oxide, or for any precursor on a layer. These are calculated steps on ideal slabs, and no forecast of whether or where a film grows, even where the methods agree. A rule that we built on such steps called 22 of 50 published cases of selective deposition rightly (44%), where always saying “no selectivity” gets 25."], "members": [{"member": "H₂ [hydrogen]", "note": "C₂H₅* + H₂ → C₂H₆ + H*. Its cell is the wider one. ", "r²SCAN+rVV10": 0.5, "rev-vdW-DF2": 0.68, "optB88-vdW": 0.78}, {"member": "H₂O [water]", "note": "C₂H₅* + H₂O → C₂H₆ + OH*. Its cell is the wider one.", "r²SCAN+rVV10": 0.4, "rev-vdW-DF2": 0.49, "optB88-vdW": 0.44}], "agreement": {"margin": 0.03, "all methods": {"on_each_member's_sign": {"agree": 2, "disagree": 0}, "on_each_pair's_order": {"agree": 1, "disagree": 0}}, "rev-vdW-DF2 against r²SCAN+rVV10": {"on_each_member's_sign": {"agree": 2, "disagree": 0}, "on_each_pair's_order": {"agree": 1, "disagree": 0}, "mean_difference": 0.135, "mean_absolute_difference_as_percent_of_the_mean_size": 30.0, "mean_absolute_difference_in_changes_between_members_as_percent_of_their_mean_size": 90.0}, "optB88-vdW against r²SCAN+rVV10": {"on_each_member's_sign": {"agree": 2, "disagree": 0}, "on_each_pair's_order": {"agree": 1, "disagree": 0}, "mean_difference": 0.16, "mean_absolute_difference_as_percent_of_the_mean_size": 35.6, "mean_absolute_difference_in_changes_between_members_as_percent_of_their_mean_size": 240.0}}}, {"quantity": "the fastest reaction's barrier from the bound molecule, in eV", "methods_and_checks": ["Each member is the first loss from one small, full layer, of a molecule from its better-held half (or of the nearest pairs, for a disulfide). A molecule's going back as it came is left out of the losses by heat. Which sorts were searched depends on what lies near those molecules, such as a proton of the face's, so a difference between members may be their packings' doing. A lower path, or another reaction altogether, may exist. Plane-wave PAW DFT on slabs in the DFT code. Learned potentials proposed the structures, r²SCAN+rVV10 converged them, and any other method is a single point on those. Energies have no zero-point terms. The fastest of the searched reactions is taken for each member, by transition-state theory at 250 °C and 10 Pa, so its sort can change along the series. No rate can exceed the gas's collisions with a site. A star marks what is bound to the surface, and an amorphous face is one small patch, whose sites may not be typical. A product can fall back until its by-product leaves, or until a further step uses it up, which is assumed to take a second. An H atom that splits off an arriving molecule on a metal is assumed not to return. This method's transition states missed our check against measurements: r²SCAN+rVV10 put 18 of 19, mostly of small molecules on silicon and metals, lower against the gas than experiments do, and was off by 0.38 eV on average (76% of their mean size, or 3.7 decades in a rate at 250 °C), and rev-vdW-DF2 by 0.30 eV (59%). A second check judged r²SCAN+rVV10's mean errors by pass marks that we fixed beforehand. Its measurements are mostly of small molecules, and its desorptions mostly of weakly bound ones, near 200 K. The 55 free-energy barriers to desorption from metals were 22% off, mostly too high, which passes, but is no better than guessing one value for all (rev-vdW-DF2 was 30% off, mostly too low, and misses). Without Au and Ag r²SCAN+rVV10's error is 32%, which would miss. The 31 on bare oxides and graphite were 18% off, which passes (rev-vdW-DF2 was 29% off, and misses). The 20 prefactors of desorption were 1.5 decades off, mostly too high, which only just passes, but is no better than guessing one value for all. The 16 free-energy barriers to a first reaction on metals were 26% off, mostly too low, which misses (rev-vdW-DF2 was 26% off, mostly too low, and misses). The 14 free-energy barriers to a layer's decomposition on metals were 51% off, mostly too high, which misses, and is no better than guessing one value for all (rev-vdW-DF2 was 50% off, and misses). The worst was four times too high, in a perfect layer that left its fragments no free site, and 3 more layers gave no value. The 10 chances that a precursor reacts at a collision were 4.2 decades off, too high in 8, which misses, and is no better than guessing one value for all (rev-vdW-DF2 was 4.0 decades off, too high in 8, and misses). About half of those references are our estimates from the dose that saturates a face, whereas the calculation is for its best site. The 12 chances that H₂ or CH₄ reacts at a collision with a metal were 1.6 decades off, too high in 12, which passes (rev-vdW-DF2 was 1.0 decades off, too high in 10, and passes). The 43 full layers' densities were 27% off, which misses. On metals the outcome was right for 42 of 43 molecules that react on heating, and 18 of 27 that leave whole, which misses. Another 5 of its slowest cases hadn't ended. No rate was checked for a precursor of Mo, Ru or Hf, on a native oxide, or for any precursor on a layer. These are calculated steps on ideal slabs, and no forecast of whether or where a film grows, even where the methods agree. A rule that we built on such steps called 22 of 50 published cases of selective deposition rightly (44%), where always saying “no selectivity” gets 25."], "members": [{"member": "H₂ [hydrogen]", "note": "C₂H₅* + H₂ → C₂H₆ + H*. Its cell is the wider one. ", "r²SCAN+rVV10": 0.54, "rev-vdW-DF2": 0.73, "optB88-vdW": 0.85}, {"member": "H₂O [water]", "note": "C₂H₅* + H₂O → C₂H₆ + OH*. Its cell is the wider one.", "r²SCAN+rVV10": 0.58, "rev-vdW-DF2": 0.51, "optB88-vdW": 0.49}], "agreement": {"margin": 0.03, "all methods": {"on_each_member's_sign": {"agree": 2, "disagree": 0}, "on_each_pair's_order": {"agree": 0, "disagree": 1}}, "rev-vdW-DF2 against r²SCAN+rVV10": {"on_each_member's_sign": {"agree": 2, "disagree": 0}, "on_each_pair's_order": {"agree": 0, "disagree": 1}, "mean_difference": 0.06, "mean_absolute_difference_as_percent_of_the_mean_size": 23.2, "mean_absolute_difference_in_changes_between_members_as_percent_of_their_mean_size": 650.0}, "optB88-vdW against r²SCAN+rVV10": {"on_each_member's_sign": {"agree": 2, "disagree": 0}, "on_each_pair's_order": {"agree": 0, "disagree": 1}, "mean_difference": 0.11, "mean_absolute_difference_as_percent_of_the_mean_size": 35.7, "mean_absolute_difference_in_changes_between_members_as_percent_of_their_mean_size": 1000.0}}}, {"quantity": "the fastest reaction's effective free-energy barrier G at 250 °C and 10 Pa, in eV, such that its rate for a site is (kT/h) exp(−G/kT)", "methods_and_checks": ["Each member is the first loss from one small, full layer, of a molecule from its better-held half (or of the nearest pairs, for a disulfide). A molecule's going back as it came is left out of the losses by heat. Which sorts were searched depends on what lies near those molecules, such as a proton of the face's, so a difference between members may be their packings' doing. A lower path, or another reaction altogether, may exist. Plane-wave PAW DFT on slabs in the DFT code. Learned potentials proposed the structures, r²SCAN+rVV10 converged them, and any other method is a single point on those. Energies have no zero-point terms. The fastest of the searched reactions is taken for each member, by transition-state theory at 250 °C and 10 Pa, so its sort can change along the series. No rate can exceed the gas's collisions with a site. A star marks what is bound to the surface, and an amorphous face is one small patch, whose sites may not be typical. A product can fall back until its by-product leaves, or until a further step uses it up, which is assumed to take a second. An H atom that splits off an arriving molecule on a metal is assumed not to return. This method's transition states missed our check against measurements: r²SCAN+rVV10 put 18 of 19, mostly of small molecules on silicon and metals, lower against the gas than experiments do, and was off by 0.38 eV on average (76% of their mean size, or 3.7 decades in a rate at 250 °C), and rev-vdW-DF2 by 0.30 eV (59%). A second check judged r²SCAN+rVV10's mean errors by pass marks that we fixed beforehand. Its measurements are mostly of small molecules, and its desorptions mostly of weakly bound ones, near 200 K. The 55 free-energy barriers to desorption from metals were 22% off, mostly too high, which passes, but is no better than guessing one value for all (rev-vdW-DF2 was 30% off, mostly too low, and misses). Without Au and Ag r²SCAN+rVV10's error is 32%, which would miss. The 31 on bare oxides and graphite were 18% off, which passes (rev-vdW-DF2 was 29% off, and misses). The 20 prefactors of desorption were 1.5 decades off, mostly too high, which only just passes, but is no better than guessing one value for all. The 16 free-energy barriers to a first reaction on metals were 26% off, mostly too low, which misses (rev-vdW-DF2 was 26% off, mostly too low, and misses). The 14 free-energy barriers to a layer's decomposition on metals were 51% off, mostly too high, which misses, and is no better than guessing one value for all (rev-vdW-DF2 was 50% off, and misses). The worst was four times too high, in a perfect layer that left its fragments no free site, and 3 more layers gave no value. The 10 chances that a precursor reacts at a collision were 4.2 decades off, too high in 8, which misses, and is no better than guessing one value for all (rev-vdW-DF2 was 4.0 decades off, too high in 8, and misses). About half of those references are our estimates from the dose that saturates a face, whereas the calculation is for its best site. The 12 chances that H₂ or CH₄ reacts at a collision with a metal were 1.6 decades off, too high in 12, which passes (rev-vdW-DF2 was 1.0 decades off, too high in 10, and passes). The 43 full layers' densities were 27% off, which misses. On metals the outcome was right for 42 of 43 molecules that react on heating, and 18 of 27 that leave whole, which misses. Another 5 of its slowest cases hadn't ended. No rate was checked for a precursor of Mo, Ru or Hf, on a native oxide, or for any precursor on a layer. These are calculated steps on ideal slabs, and no forecast of whether or where a film grows, even where the methods agree. A rule that we built on such steps called 22 of 50 published cases of selective deposition rightly (44%), where always saying “no selectivity” gets 25."], "members": [{"member": "H₂ [hydrogen]", "note": "C₂H₅* + H₂ → C₂H₆ + H*. In r²SCAN+rVV10 that rate is 10^-1.4 s⁻¹. Its cell is the wider one. ", "r²SCAN+rVV10": 1.49, "rev-vdW-DF2": 1.68, "optB88-vdW": 1.78}, {"member": "H₂O [water]", "note": "C₂H₅* + H₂O → C₂H₆ + OH*. In r²SCAN+rVV10 that rate is 10^-2.4 s⁻¹. Its cell is the wider one.", "r²SCAN+rVV10": 1.6, "rev-vdW-DF2": 1.69, "optB88-vdW": 1.63}], "agreement": {"margin": 0.05, "all methods": {"on_each_member's_sign": {"agree": 2, "disagree": 0}, "on_each_pair's_order": {"agree": 0, "disagree": 1}}, "rev-vdW-DF2 against r²SCAN+rVV10": {"on_each_member's_sign": {"agree": 2, "disagree": 0}, "on_each_pair's_order": {"agree": 0, "disagree": 0, "too_close_to_tell": 1}, "mean_difference": 0.14, "mean_absolute_difference_as_percent_of_the_mean_size": 9.1, "mean_absolute_difference_in_changes_between_members_as_percent_of_their_mean_size": 90.9}, "optB88-vdW against r²SCAN+rVV10": {"on_each_member's_sign": {"agree": 2, "disagree": 0}, "on_each_pair's_order": {"agree": 0, "disagree": 1}, "mean_difference": 0.16, "mean_absolute_difference_as_percent_of_the_mean_size": 10.4, "mean_absolute_difference_in_changes_between_members_as_percent_of_their_mean_size": 236.4}}}]}